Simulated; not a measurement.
{"formula": "PCl3", "space_group": "Pnma", "property": "orbital make-up of the electronic states", "method": {"name": "r²SCAN+rVV10, with Löwdin's projections of the states", "program": "our DFT code", "known_error": "In our tests on 61 crystals, our DFT code and VASP agreed within 0.05 eV on a centre and 1 point on a share nine times in ten, but another choice of orbitals often changes a share by 10 to 60% of itself, and typically moves a centre by 0.1 eV, or by 0.3 for an early metal's d and 0.7 for a metal's p."}, "notes": ["Our DFT code projects the states on free atoms' orbitals, made orthogonal by Löwdin's method, and our own script averages over energy, so counts and shares are approximate.", "A shell's centre is the mean energy of the middle 80% of its filled states, over all its element's atoms, and its marks are the means around their 10% and 90% points. Its count includes its share of the bonds, so a formally empty shell has one too.", "Energies are from the valence-band top, and states are counted down to −17 eV. A shell may have gaps between its marks, so its centre is a mean and needn't be a level. Weight in a distant band can pull a mark far out, and the centre too.", "The shares of the highest filled and the lowest empty state are means over any states that are degenerate with them. Those within 0.3 eV can differ, since a flatter band nearby can outweigh that state.", "The rest of the states lies in shells that aren't named, such as most elements' outer s, or in no orbital, as between the atoms.", "The remaining notes are on the crystal's structure and ground state.", "In a crystal of molecules, the gap in r²SCAN+rVV10 was typically 35 to 45% narrower than by G₀W₀ in our tests."], "values": {"filled_shells": {"P 3p": {"electrons_per_atom": 2.5, "centre_eV": null, "lower_mark_eV": null, "upper_mark_eV": -0.5}, "Cl 3p": {"electrons_per_atom": 5.3, "centre_eV": -2.73, "lower_mark_eV": -5.8, "upper_mark_eV": -1.1}}, "shares_within_0.3_eV_of_the_valence_band_top_percent": {"Cl 3p": 56, "P 3p": 24, "the rest": 21}, "shares_within_0.3_eV_of_the_conduction_band_bottom_percent": {"P 3p": 49, "Cl 3p": 31, "the rest": 20}, "shares_of_the_highest_filled_state_percent": {"Cl 3p": 54, "P 3p": 25, "the rest": 21}, "shares_of_the_lowest_empty_state_percent": {"P 3p": 58, "Cl 3p": 26, "the rest": 17}}, "structure": {"cell": {"a": 7.79, "b": 9.331, "c": 6.063}, "sites": [["P", "4c", 0.0133, 0.25, 0.0744], ["Cl", "4c", 0.1994, 0.25, 0.8329], ["Cl", "8d", 0.096, 0.0805, 0.2646]], "relaxed_in": "r²SCAN+rVV10", "starting_structure": "a calculated one from the Materials Project"}, "ground_state": {"method": "r²SCAN+rVV10", "program": "our DFT code", "energy_above_hull_meV_per_atom": 0, "magnetic_order": "none"}, "notes_on_the_results": {"notes": ["Part of P 3p lies far down, among the s bands, which pull its lower mark down to −15.4 eV, and can pull its centre too, which comes out at −5.48 eV, so neither is given as a value."]}, "run_times": {"this_property": ["Our DFT code, r²SCAN+rVV10 single point with density of states (16 atoms, 48 k-points, 378-point k-mesh for the density of states): 20 s on 16 vCPUs (AMD EPYC)."]}}